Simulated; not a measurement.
{"formula": "AgMgI3", "space_group": "P-31m", "property": "orbital make-up of the electronic states", "method": {"name": "r²SCAN+rVV10, with Löwdin's projections of the states", "program": "our DFT code", "known_error": "In our tests on 61 crystals, our DFT code and VASP agreed within 0.05 eV on a centre and 1 point on a share nine times in ten, but another choice of orbitals often changes a share by 10 to 60% of itself, and typically moves a centre by 0.1 eV, or by 0.3 for an early metal's d and 0.7 for a metal's p."}, "notes": ["Our DFT code projects the states on free atoms' orbitals, made orthogonal by Löwdin's method, and our own script averages over energy, so counts and shares are approximate.", "A shell's centre is the mean energy of the middle 80% of its filled states, over all its element's atoms, and its marks are the means around their 10% and 90% points. Its count includes its share of the bonds, so a formally empty shell has one too.", "Energies are from the valence-band top, and states are counted down to −12 eV, or −17 for I 5p. A shell may have gaps between its marks, so its centre is a mean and needn't be a level. Weight in a distant band can pull a mark far out, and the centre too.", "The shares of the highest filled and the lowest empty state are means over any states that are degenerate with them. Those within 0.3 eV can differ, since a flatter band nearby can outweigh that state.", "These states are calculated without spin–orbit coupling, which would split I 5p.", "The remaining notes are on the crystal's structure and ground state.", "r²SCAN+rVV10 puts Cu's and Ag's filled d levels too high, so such a compound's gap is typically 1 to 2 eV too narrow, and can close.", "With spin–orbit coupling a gap in r²SCAN+rVV10 is usually too narrow, so it needn't be nearer the real one than the gap without."], "caution": "Some of these results are doubtful; see the notes after them.", "values": {"filled_shells": {"Ag 4d": {"electrons_per_atom": 9.9, "centre_eV": -2.82, "lower_mark_eV": -3.7, "upper_mark_eV": -1.0}, "I 5p": {"electrons_per_atom": 5.6, "centre_eV": -1.79, "lower_mark_eV": -3.7, "upper_mark_eV": -0.4}}, "shares_within_0.3_eV_of_the_valence_band_top_percent": {"I 5p": 84, "Ag 4d": 14, "the rest": 2}, "shares_within_0.3_eV_of_the_conduction_band_bottom_percent": {"I 5p": 23, "Ag 4d": 2, "the rest": 75}, "shares_of_the_highest_filled_state_percent": {"I 5p": 82, "Ag 4d": 17, "the rest": 1}, "shares_of_the_lowest_empty_state_percent": {"I 5p": 14, "Ag 4d": 2, "the rest": 84}}, "structure": {"cell": {"a": 7.479, "c": 6.938}, "sites": [["Ag", "2e", 0, 0, 0.2115], ["Mg", "2c", "1/3", "2/3", 0], ["I", "6k", 0.3651, 0, 0.2461]], "relaxed_in": "r²SCAN+rVV10", "starting_structure": "a calculated one from the Alexandria database"}, "ground_state": {"method": "r²SCAN+rVV10", "program": "our DFT code", "energy_above_hull_meV_per_atom": 29, "magnetic_order": "none"}, "notes_on_the_results": {"notes": ["The rest of the states lies in shells that aren't named, such as most elements' outer s, or in no orbital, as between the atoms. At the conduction-band bottom it is so large that the named shells are a poor description. Most metals' empty p shells aren't projected on, so their neighbours' counts and shares take in part of that weight."]}, "run_times": {"this_property": ["Our DFT code, r²SCAN+rVV10 single point with density of states (10 atoms, 4×4×4 k-mesh, 648-point k-mesh for the density of states): 17 s on 16 vCPUs (AMD EPYC)."]}}